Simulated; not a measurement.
{"formula": "Tl2Te2Se3", "space_group": "C2/m", "property": "band gap", "method": {"name": "HSE06, without phonons or spin–orbit coupling, but for the values that name the coupling", "program": "dft", "known_error": "In our tests HSE06 closed several narrow gaps, of up to 0.3 eV, and an optical one of 0.75 eV. A zero can also be false where the real crystal has a lower symmetry."}, "notes": ["The calculation keeps the crystal's symmetry, so it could miss a gap that needs orbitals or charges to order, or atoms to pair."], "values": {"band_gap_eV": 0.0, "band_gap_with_spin_orbit_eV": 0.0}, "structure": {"cell": {"a": 13.952, "b": 4.843, "c": 6.403, "beta": 91.16}, "sites": [["Tl", "4i", 0.3946, 0, 0.2195], ["Te", "4i", 0.1357, 0, 0.3286], ["Se", "2a", 0, 0, 0], ["Se", "4i", 0.2965, 0, 0.7631]], "relaxed_in": "r²SCAN+rVV10", "starting_structure": "a calculated one from the Alexandria database"}, "ground_state": {"method": "r²SCAN+rVV10", "program": "dft", "energy_above_hull_meV_per_atom": 73, "band_gap_eV": 0.0, "band_gap_with_spin_orbit_eV": 0.0, "magnetic_order": "none"}, "notes_on_the_results": {"notes": ["When HSE06 is made self-consistent with spin–orbit coupling, there is still no gap."]}, "run_times": {"this_property": ["HSE06 single point with band energies (7 atoms, 72 k-points, bands at 10 k-points): 34 s on 16 vCPUs (Intel Xeon).", "r²SCAN+SOC single point with band energies (7 atoms, 144 k-points, with a search for the band edges over many further k-points): 27 s on 16 vCPUs (Intel Xeon).", "HSE06+SOC single point with band energies (7 atoms, 72 k-points, bands at 2 k-points): 6.0 min on 32 vCPUs (Intel Xeon).", "r²SCAN single point, 2 runs (7 atoms): 6 s (50 k-points) and 40 s (400 k-points) on 4 vCPUs (Intel Xeon).", "r²SCAN single point with band energies (7 atoms, 216 k-points, bands at 316 k-points): 15 s on 16 vCPUs (Intel Xeon).", "Together these used 3.6 vCPU-hours."]}}